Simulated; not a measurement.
{"formula": "CsSmCdSe3", "space_group": "Cmcm", "property": "orbital make-up of the electronic states", "method": {"name": "r²SCAN+rVV10, with Löwdin's projections of the states", "program": "our DFT code", "known_error": "In our tests on 61 crystals, our DFT code and VASP agreed within 0.05 eV on a centre and 1 point on a share nine times in ten, but another choice of orbitals often changes a share by 10 to 60% of itself, and typically moves a centre by 0.1 eV, or by 0.3 for an early metal's d and 0.7 for a metal's p."}, "notes": ["Our DFT code projects the states on free atoms' orbitals, made orthogonal by Löwdin's method, and our own script averages over energy, so counts and shares are approximate.", "A shell's centre is the mean energy of the middle 80% of its filled states, over all its element's atoms, and its marks are the means around their 10% and 90% points. Its count includes its share of the bonds, so a formally empty shell has one too.", "In our tests against measurement (in arXiv:1505.05245 and arXiv:2007.11150), r²SCAN put the d states of Zn and Cd 1.6 to 3.2 eV too high.", "Energies are from the valence-band top, and states are counted down to −17 eV. A shell may have gaps between its marks, so its centre is a mean and needn't be a level. Weight in a distant band can pull a mark far out, and the centre too.", "The shares of the highest filled and the lowest empty state are means over any states that are degenerate with them. Those within 0.3 eV can differ, since a flatter band nearby can outweigh that state.", "The rest of the states lies in shells that aren't named, such as most elements' outer s, or in no orbital, as between the atoms. Most metals' empty p shells aren't projected on, so their neighbours' counts and shares take in part of that weight.", "The empty d shell of Cs isn't projected on, so the other atoms' shares take in part of that weight.", "The d shell of Sm is wide enough to take in part of the neighbours' states, so its weight in the filled states can be too high.", "These states are calculated without spin–orbit coupling, which would split Cs 5p and Se 4p.", "The remaining notes are on the crystal's structure and ground state.", "Sm is calculated as trivalent, with its 4f electrons held in the core, so their moment and levels are left out. Its PAW file is pslibrary's, regenerated with an added f projector that was set by agreement with VASP.", "Sm's empty 4f level may really lie below the conduction band, and narrow the gap.", "The gap in r²SCAN+rVV10 is usually too narrow, unless a real 4f level lies inside it."], "values": {"filled_shells": {"Cs 5p": {"electrons_per_atom": 6.0, "centre_eV": -7.84, "lower_mark_eV": -8.2, "upper_mark_eV": -7.7}, "Sm 5d": {"electrons_per_atom": 1.9, "centre_eV": null, "lower_mark_eV": null, "upper_mark_eV": -1.1}, "Cd 4d": {"electrons_per_atom": 10.0, "centre_eV": -8.03, "lower_mark_eV": -8.2, "upper_mark_eV": -7.8}, "Se 4p": {"electrons_per_atom": 4.9, "centre_eV": -1.55, "lower_mark_eV": -3.3, "upper_mark_eV": -0.5}}, "shares_within_0.3_eV_of_the_valence_band_top_percent": {"Se 4p": 95, "Sm 5d": 1, "Cd 4d": 1, "the rest": 3}, "shares_within_0.3_eV_of_the_conduction_band_bottom_percent": {"Sm 5d": 69, "Se 4p": 9, "the rest": 22}, "shares_of_the_highest_filled_state_percent": {"Se 4p": 97, "Cd 4d": 2, "the rest": 1}, "shares_of_the_lowest_empty_state_percent": {"Sm 5d": 71, "Se 4p": 6, "the rest": 23}}, "structure": {"cell": {"a": 4.306, "b": 15.795, "c": 11.225}, "sites": [["Cs", "4c", 0, 0.2572, 0.25], ["Sm", "4a", 0, 0, 0], ["Cd", "4c", 0, 0.5419, 0.25], ["Se", "4c", 0, 0.9399, 0.25], ["Se", "8f", 0, 0.3771, 0.5483]], "relaxed_in": "r²SCAN+rVV10", "starting_structure": "a measured one from the Crystallography Open Database"}, "ground_state": {"method": "r²SCAN+rVV10", "program": "our DFT code", "energy_above_hull_meV_per_atom": 0, "magnetic_order_without_4f_moments": "none"}, "notes_on_the_results": {"notes": ["Part of Sm 5d lies far down, among the s bands, which pull its lower mark down to −10.4 eV, and can pull its centre too, which comes out at −2.69 eV, so neither is given as a value.", "The highest energy at which Cs 5p holds most of the states is −7.59 eV, and the next band begins 3.00 eV above that."]}, "run_times": {"this_property": ["Our DFT code, r²SCAN+rVV10 single point with density of states (12 atoms, 108 k-points, 845-point k-mesh for the density of states): 40 s on 16 vCPUs (AMD EPYC)."]}}